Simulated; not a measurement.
{"formula": "Y2NiIrAl4", "space_group": "Amm2", "property": "plasma frequency and Fermi velocity", "method": {"name": "r²SCAN", "program": "The DFT code and BoltzTraP2 26.3.1", "known_error": "In our tests on 28 metals, its plasma frequencies missed the measured ones by 13% in the median and were mostly too high, most of all in the magnets Fe and FeSn, at 1.7 and 2.6 times the measured."}, "notes": ["BoltzTraP2 interpolated the bands from 261 irreducible k-points. The sums over the Fermi surface are at 300 K, without spin–orbit coupling. The plasma frequency is Drude's, unscreened. All electrons are taken to have one mean free path λ, which isn't calculated. Correlations that make electrons heavier are left out."], "structure": {"cell": {"a": 6.984, "b": 4.091, "c": 10.301}, "sites": [["Y", "2a", 0, 0, 0], ["Y", "2b", 0.5, 0, 0.1241], ["Ni", "2a", 0, 0, 0.2754], ["Ir", "2b", 0.5, 0, 0.8457], ["Al", "4c", 0.1879, 0, 0.7187], ["Al", "4c", 0.2981, 0, 0.4]], "relaxed_in": "r²SCAN", "starting_structure": "a calculated one from the Open Quantum Materials Database"}, "values": {"plasma_frequency_eV": 3.79, "rms_fermi_velocity_1e5_m_per_s": 4.31, "resistivity_times_mean_free_path_1e-16_ohm_m2": 16.2, "lowest_plasma_frequency_eV": 2.9, "highest_plasma_frequency_eV": 4.76, "resistivity_times_mean_free_path_along_best_axis_1e-16_ohm_m2": 10.9, "resistivity_times_mean_free_path_along_worst_axis_1e-16_ohm_m2": 26.6}, "ground_state": {"method": "r²SCAN", "program": "dft", "energy_above_hull_meV_per_atom": 21, "magnetic_order": "none"}, "notes_on_the_results": {"notes": ["The plasma frequency is 4.76 eV along b, 3.48 along c and 2.90 along a, with a root mean square of 3.79. On their own k-mesh, these sums have 0.54 states per eV and atom at the Fermi level.", "The resistivity times λ is 10.9 × 10⁻¹⁶ Ω m² along b, 17.8 along c and 26.6 along a, with a harmonic mean of 16.2."]}, "run_times": {"this_property": ["r²SCAN single point with band energies (8 atoms, 288 k-points, bands at 102 k-points): 23 s on 4 vCPUs (AMD EPYC).", "r²SCAN single point with band energies, 2 runs (8 atoms, 288 k-points): 12 s (bands at 261 k-points) and 14 s (bands at 320 k-points) on 16 vCPUs (AMD EPYC).", "BoltzTraP2, band interpolation and Boltzmann transport, 2 runs (8 atoms, 5 bands): 5 s (102 irreducible k-points) and 5 s (261 irreducible k-points) on 4 vCPUs (AMD EPYC).", "Together these used 9.1 vCPU-minutes."]}}